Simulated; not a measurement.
{"formula": "Ba2CuAu3Sn4", "space_group": "P-4m2", "property": "plasma frequency and Fermi velocity", "method": {"name": "r²SCAN", "program": "The DFT code and BoltzTraP2 26.3.1", "known_error": "In our tests on 28 metals, its plasma frequencies missed the measured ones by 13% in the median and were mostly too high, most of all in the magnets Fe and FeSn, at 1.7 and 2.6 times the measured."}, "notes": ["BoltzTraP2 interpolated the bands from 1350 irreducible k-points. The sums over the Fermi surface are at 300 K, without spin–orbit coupling. The plasma frequency is Drude's, unscreened. All electrons are taken to have one mean free path λ, which isn't calculated. Correlations that make electrons heavier are left out."], "values": {"plasma_frequency_eV": 4.81, "rms_fermi_velocity_1e5_m_per_s": 7.51, "resistivity_times_mean_free_path_1e-16_ohm_m2": 16.4, "lowest_plasma_frequency_eV": 3.69, "highest_plasma_frequency_eV": 5.28, "resistivity_times_mean_free_path_along_best_axis_1e-16_ohm_m2": 13.4, "resistivity_times_mean_free_path_along_worst_axis_1e-16_ohm_m2": 29.3}, "structure": {"cell": {"a": 4.772, "c": 11.287}, "sites": [["Ba", "2g", 0, 0.5, 0.2407], ["Cu", "1a", 0, 0, 0], ["Au", "1b", 0.5, 0.5, 0], ["Au", "2g", 0, 0.5, 0.6354], ["Sn", "1c", 0.5, 0.5, 0.5], ["Sn", "1d", 0, 0, 0.5], ["Sn", "2g", 0, 0.5, 0.8811]], "relaxed_in": "r²SCAN", "starting_structure": "a calculated one from the Alexandria database"}, "ground_state": {"method": "r²SCAN", "program": "dft", "energy_above_hull_meV_per_atom": 23, "magnetic_order": "none"}, "notes_on_the_results": {"notes": ["The plasma frequency is 5.28 eV in the ab plane and 3.69 along c, with a root mean square of 4.81. On their own k-mesh, these sums have 0.40 states per eV and atom at the Fermi level.", "The resistivity times λ is 13.4 × 10⁻¹⁶ Ω m² in the ab plane and 29.3 along c, with a harmonic mean of 16.4."]}, "run_times": {"this_property": ["r²SCAN single point with band energies (10 atoms, 192 k-points, bands at 40 k-points): 36 s on 4 vCPUs (AMD EPYC).", "r²SCAN single point with band energies, 9 runs (10 atoms, 192 k-points): from 16 s (bands at 92 k-points) to 50 s (bands at 320 k-points) on 16 vCPUs (AMD EPYC), summing to 5.5 min.", "BoltzTraP2, band interpolation and Boltzmann transport, 5 runs (10 atoms): from 6 s (5 bands, 40 irreducible k-points) to 16 s (6 bands, 1,350 irreducible k-points) on 4 vCPUs, summing to 53 s.", "Together these used 93 vCPU-minutes."]}}